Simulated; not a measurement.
{"material": "Im-3m Cr(100) on P2₁3 RuSi(100)", "family": "metals on semiconductors and insulators", "design": {"substrate": "RuSi", "film": "Cr", "fit": 1}, "method": "One abrupt interface between two stoichiometric slabs in vacuum, at 0 K, with the film strained to the substrate. Indices are on the axes of each space group's standard setting. Each crystal was relaxed beforehand in r²SCAN+rVV10 in VASP. The learned potential PET-MAD ranked its faces and endings, and with D3 chose the arrangement, and but for magnetic metals and some other magnets set the film's thinning and inner displacements and each slab's far face, which DFT holds as they are. r²SCAN+rVV10 in our DFT code (PAW, 480 eV, dipole correction) relaxed up to 6 Å on each side of the interface, and the same atoms of each slab alone, for up to three pairs of endings. The values are those of the pair with the highest work of separation less the cost of its two cuts, which is the potential's less what the bare slabs gain in DFT. Band edges are those of the unstrained bulk crystals in HSE06, plus any spin–orbit shift from r²SCAN in VASP, lined up by the atoms' potentials in each slab's middle, and followed to the interface along any field there.", "check_against_measurements": {"summary": "The barriers were compared with published measurements on 249 pairs, whatever face was measured and with a pair's two barriers related by its measured gap, and were 0.45 eV off for electrons and 0.53 for holes (root mean square), with the largest misses on wide gaps. Their differences between two substrates under one metal beat predicting none, though for electrons only narrowly without the gaps of over 5 eV, but those between two metals on one substrate didn't: they were 0.44 eV off against 0.38, though 70% of those measured at 0.2 eV or more had the right sign. The works were compared with those of 62 pairs, mostly from liquid drops on ceramics or glass and then raised by 28% (the median by which the solid metals' calculated surface energies exceed their liquids' measured surface tensions), and were 0.76 J/m² too high on average, most of all on nitrides, SiC and diamond, and their differences were worse than predicting none (1.04 against 0.54 J/m²). The dipole is unchecked. Where two metals' barriers were calculated to differ by 0.65 eV or more, the measured difference was typically a third of that, so a ranking of metals is the calculation's, and may not hold in real contacts. The 25 electron barriers that were calculated at 0.6 eV or less, with 1.5 eV or more for holes, were 0.5 eV too low on average. About a fifth of the library was added after this comparison: most of its magnets, ordered alloys and semimetals, every crystal of over 24 atoms, and those with Pr, Nd or a noble gas. Eleven electron barriers with those metals, seven of them Cr's, were then 0.77 eV off, or 0.43 without Cr on BN, which was 2.2 eV too low. Three more were stopped unfinished.", "properties": {"electron barrier": {"bar": "missed, with an error in a change of substrate of 0.63 eV, against a bar of 0.40 and 1.31 for predicting no change", "least_change_taken_as_resolved": "0.65 eV"}, "hole barrier": {"bar": "missed, with an error in a change of substrate of 0.80 eV, against a bar of 0.40 and 1.71 for predicting no change", "least_change_taken_as_resolved": "0.8 eV"}}, "failed": {"a barrier's change between two metals on one substrate": "an error of 0.44 eV, against a bar of 0.40 and 0.38 for predicting no change", "work of separation": "an error in a change of 1.04 J/m², against a bar of 0.45 and 0.54 for predicting no change"}}, "known_limit": "Against measurements of liquid metals on crystals with a gap, this method's works of separation did worse than predicting no change. They are those of ideal, clean faces, and can be many times the measured ones, above all on diamond, SiC and nitrides.", "warnings": ["r²SCAN makes chromium's moments several times too large, and its real order is a spin-density wave, so these values needn't be real chromium's.", "Chromium's calculated lattice constant is 2.3% over the measured one, so the strains aren't real chromium's.", "Nothing tests how far the two crystals would react in time, or whether this interface could be grown. Other faces, endings or oxygen contents can give very different values."], "caution": "Some of these results are doubtful; see the notes after them.", "substrate": {"formula": "RuSi", "space_group": "P2_13", "lattice_lengths_A": [4.701, 4.701, 4.701], "face": "(100)", "cells_in_the_ending": 1, "outer_planes_before_relaxing": "RuSi, RuSi at 1.1 Å, RuSi at 2.4 Å", "on_the_relaxed_bare_face": "each element's outermost atom lies at a depth of 0.0 Å for Ru and 0.1 Å for Si", "hse06_gap_eV": 0.7, "r2scan_rvv10_gap_without_spin_orbit_coupling_eV": 0.3, "spin_orbit_coupling_included": true, "bare_ionisation_energy_eV": 4.97, "bare_electron_affinity_eV": 4.27}, "film": {"formula": "Cr", "space_group": "Im-3m", "lattice_lengths_A": [2.951, 2.951, 2.951], "face": "(100)", "cells_in_the_ending": 1, "outer_planes_before_relaxing": "Cr, Cr at 1.5 Å, Cr at 3.0 Å", "space_group_note": "The group is that without the spins. The cell was relaxed in a magnetic order of lower symmetry.", "note": "The lattice lengths are the unstrained crystal's, and the bare levels the strained film's.", "bare_work_function_eV": 3.81}, "fit": "5 cells of Cr(100) on 2 of RuSi(100), with [02-1] along [011], in 44.2 Å² and 120 atoms; the film is strained by +0.8% and +0.8% in the plane and −0.8% along its normal", "values": {"electron_barrier_eV": 0.44, "hole_barrier_eV": 0.25, "work_of_separation_J_per_m2": 2.95, "shortest_distance_across_A": 2.41, "interface_dipole_eV": -0.91}, "standard_errors": {"electron_barrier_eV": 0.2, "hole_barrier_eV": 0.2, "interface_dipole_eV": 0.2}, "definitions": {"electron_barrier_eV": "The substrate's conduction edge less the Fermi level.", "hole_barrier_eV": "The Fermi level less the substrate's valence edge.", "work_of_separation_J_per_m2": "The energy to part the interface into two relaxed slabs, with the film still strained.", "shortest_distance_across_A": "The shortest distance between an atom of the substrate and one of the film.", "interface_dipole_eV": "How far joining raises the film's levels against the substrate's, from where a common vacuum level puts them.", "standard_errors": "Rough allowances for tied endings, a field in a slab, charge in r²SCAN's bands or a semimetal's gap on the k-mesh. They aren't statistical, and leave out the method's own error."}, "search": ["the learned potential PET-MAD, with D3's dispersion, relaxed 32 placings, and has a work of separation of 4.96 J/m² for this one", "RuSi ends, before relaxing and in one cell of its face, in RuSi, RuSi at 1.1 Å, RuSi at 2.4 Å", "Cr ends, before relaxing and in one cell of its face, in Cr, Cr at 1.5 Å, Cr at 3.0 Å", "the potential has no spin, and was given V in place of Cr", "in the search, magnetic Cr kept its bulk's structure throughout"], "other_endings": [], "bonding": "shortest distance across 2.41 Å (Cr–Si, the film's atom first); contacts within 1.17 times their covalent radii and 0.7 Å of both atoms' shortest: Cr–Si 24.9 per nm² at 2.41–2.91 Å, Cr–Ru 36.2 per nm² at 2.57–3.10 Å", "magnetism": ["bulk Cr is antiferromagnetic, with 2.7 µB on Cr, which came lowest from 3 collinear starts in VASP's r²SCAN before it was relaxed, by 293 meV for each magnetic atom; longer and non-collinear orders weren't tried, and the real crystal's may differ", "in our DFT code's spheres, which differ from VASP's, its magnetic atoms nearest the interface have 2.2 to 2.7 µB on Cr, against 3.3 µB on Cr at the bare face; inside the slab they have 2.6 µB on Cr", "Cr's cells are counted as magnetic ones, and its slab's moments needn't cancel", "with spins started as in the bulk, the joined cell has −3.3 µB, and its parts 0.0"], "moments_of_the_structures_atoms_bohr_magnetons": [0.0, 0.0, 0.0, 0.0, 0.0, 0.0, 0.0, -0.0, 0.0, -0.0, 0.0, -0.0, -0.0, -0.0, -0.0, -0.0, 0.0, -0.0, -0.0, 0.0, 0.0, 0.0, 0.0, 0.0, 0.0, 0.0, -0.0, -0.0, 0.0, 0.0, 0.0, -0.0, -0.01, 0.0, -0.0, -0.09, 0.21, 0.0, 0.01, -0.02, 0.0, 0.0, 0.0, 0.0, 0.0, 0.0, 0.0, 0.0, -0.0, 0.0, 0.0, 0.0, -0.0, -0.0, -0.0, -0.0, -0.0, -0.0, -0.0, 0.0, -0.0, -0.0, -0.0, -0.0, 0.0, 0.0, -0.0, 0.0, 0.0, -0.0, 0.0, -0.0, 0.01, -0.0, -0.01, 0.02, -0.0, -0.04, -0.04, -0.12, -3.31, 2.67, -2.48, 2.56, -2.49, 2.52, -2.29, 2.39, -3.31, 2.68, -2.49, 2.56, -2.51, 2.53, -2.42, 2.22, -3.31, 2.67, -2.49, 2.56, -2.51, 2.55, -2.37, 2.59, -3.31, 2.67, -2.49, 2.56, -2.51, 2.53, -2.44, 2.56, -3.31, 2.67, -2.49, 2.56, -2.51, 2.53, -2.38, 2.68], "structure": {"cell_A": [[4.701, 4.701, 0.0], [-4.701, 4.701, 0.0], [0.0, 0.0, 48.0]], "symbols": "Ru Si Si Ru Ru Si Si Ru Ru Si Si Ru Ru Si Si Ru Ru Si Si Ru Ru Si Si Ru Ru Si Si Ru Ru Si Si Ru Ru Si Si Ru Ru Si Si Ru Ru Si Si Ru Ru Si Si Ru Ru Si Si Ru Ru Si Si Ru Ru Si Si Ru Ru Si Si Ru Ru Si Si Ru Ru Si Si Ru Ru Si Si Ru Ru Si Si Ru Cr Cr Cr Cr Cr Cr Cr Cr Cr Cr Cr Cr Cr Cr Cr Cr Cr Cr Cr Cr Cr Cr Cr Cr Cr Cr Cr Cr Cr Cr Cr Cr Cr Cr Cr Cr Cr Cr Cr Cr", "substrate_atoms": 80, "positions_from_the_learned_potential_A": [[0.49, 2.01, 7.07], [-1.82, 7.5, 7.1], [0.42, 4.34, 7.8], [-1.85, 5.18, 7.95], [1.84, 2.91, 9.29], [-0.42, 6.64, 9.29], [-2.75, 5.13, 10.17], [-0.55, 8.85, 10.31], [0.55, 1.79, 11.53], [-1.93, 7.47, 11.68], [0.41, 4.29, 12.5], [-1.79, 5.27, 12.65], [1.79, 2.92, 13.87], [-0.41, 6.64, 14.02], [-2.76, 5.11, 14.85], [4.14, 4.14, 15.0], [0.56, 1.79, 16.22], [2.76, 2.76, 16.37], [0.41, 4.29, 17.2], [-1.79, 5.27, 17.35], [1.79, 2.92, 18.57], [-0.41, 6.64, 18.72], [-2.76, 5.11, 19.55], [4.14, 4.14, 19.7], [0.56, 1.79, 20.92], [2.76, 2.76, 21.07], [0.41, 4.29, 21.9], [-1.79, 5.27, 22.05], [1.79, 2.92, 23.27], [-0.41, 6.64, 23.42], [-2.74, 5.11, 24.27], [-0.53, 8.85, 24.37], [0.51, 1.87, 25.63], [2.68, 2.84, 25.65], [0.56, 4.22, 26.71], [-1.73, 5.34, 26.63], [1.69, 3.58, 29.13], [-0.92, 7.31, 27.88], [1.0, 1.61, 27.89], [4.51, 4.59, 29.17], [0.49, 6.71, 7.07], [-1.82, 2.8, 7.1], [-4.28, 4.34, 7.8], [2.85, 5.18, 7.95], [-2.86, 2.91, 9.29], [-0.42, 1.94, 9.29], [1.95, 5.13, 10.17], [-0.55, 4.15, 10.31], [0.55, 6.49, 11.53], [-1.93, 2.77, 11.68], [-4.29, 4.29, 12.5], [2.92, 5.27, 12.65], [1.79, 7.62, 13.87], [-0.41, 1.94, 14.02], [1.94, 5.11, 14.85], [-0.56, 4.14, 15.0], [0.56, 6.49, 16.22], [-1.94, 2.76, 16.37], [-4.29, 4.29, 17.2], [2.92, 5.27, 17.35], [1.79, 7.62, 18.57], [-0.41, 1.94, 18.72], [1.94, 5.11, 19.55], [-0.56, 4.14, 19.7], [0.56, 6.49, 20.92], [-1.94, 2.76, 21.07], [-4.29, 4.29, 21.9], [2.92, 5.27, 22.05], [1.79, 7.62, 23.27], [-0.41, 1.94, 23.42], [1.96, 5.12, 24.26], [-0.54, 4.16, 24.39], [0.64, 6.48, 25.64], [-1.81, 2.69, 25.87], [-4.15, 4.26, 26.47], [2.9, 5.01, 26.86], [-2.9, 2.93, 27.99], [-0.96, 2.57, 29.27], [0.78, 6.02, 29.25], [-1.96, 5.38, 29.28], [-1.05, 2.54, 40.93], [0.83, 1.6, 39.47], [-1.05, 2.54, 38.0], [0.83, 1.6, 36.54], [-1.05, 2.54, 35.08], [0.83, 1.6, 33.61], [-1.05, 2.54, 32.15], [0.83, 1.6, 30.69], [-1.99, 5.36, 40.93], [-0.11, 4.42, 39.47], [-1.99, 5.36, 38.0], [-0.11, 4.42, 36.54], [-1.99, 5.36, 35.08], [-0.11, 4.42, 33.61], [-1.99, 5.36, 32.15], [-0.11, 4.42, 30.69], [0.83, 6.3, 40.93], [2.71, 5.36, 39.47], [0.83, 6.3, 38.0], [2.71, 5.36, 36.54], [0.83, 6.3, 35.08], [2.71, 5.36, 33.61], [0.83, 6.3, 32.15], [2.71, 5.36, 30.69], [-0.11, 9.12, 40.93], [-2.93, 3.48, 39.47], [-0.11, 9.12, 38.0], [-2.93, 3.48, 36.54], [-0.11, 9.12, 35.08], [-2.93, 3.48, 33.61], [-0.11, 9.12, 32.15], [-2.93, 3.48, 30.69], [1.77, 3.48, 40.93], [-1.05, 7.24, 39.47], [1.77, 3.48, 38.0], [-1.05, 7.24, 36.54], [1.77, 3.48, 35.08], [-1.05, 7.24, 33.61], [1.77, 3.48, 32.15], [-1.05, 7.24, 30.69]], "relaxed_positions_A": [[0.49, 2.01, 7.07], [-1.82, 7.5, 7.1], [0.42, 4.34, 7.8], [-1.85, 5.18, 7.95], [1.84, 2.91, 9.29], [-0.42, 6.64, 9.29], [-2.75, 5.13, 10.17], [-0.55, 8.85, 10.31], [0.55, 1.79, 11.53], [-1.93, 7.47, 11.68], [0.41, 4.29, 12.5], [-1.79, 5.27, 12.65], [1.79, 2.92, 13.87], [-0.41, 6.64, 14.02], [-2.76, 5.11, 14.85], [4.14, 4.14, 15.0], [0.56, 1.79, 16.22], [2.76, 2.76, 16.37], [0.41, 4.29, 17.2], [-1.79, 5.27, 17.35], [1.79, 2.92, 18.57], [-0.41, 6.64, 18.72], [-2.76, 5.11, 19.55], [4.14, 4.14, 19.7], [0.56, 1.79, 20.92], [2.76, 2.76, 21.07], [0.41, 4.29, 21.9], [-1.79, 5.27, 22.05], [1.79, 2.92, 23.27], [-0.41, 6.64, 23.42], [-2.73, 5.1, 24.28], [-0.55, 8.84, 24.38], [0.53, 1.81, 25.59], [2.71, 2.81, 25.7], [0.57, 4.2, 26.69], [-1.71, 5.32, 26.64], [1.62, 3.62, 29.07], [-0.98, 7.32, 28.0], [1.04, 1.65, 27.88], [4.56, 4.66, 29.07], [0.49, 6.71, 7.07], [-1.82, 2.8, 7.1], [-4.28, 4.34, 7.8], [2.85, 5.18, 7.95], [-2.86, 2.91, 9.29], [-0.42, 1.94, 9.29], [1.95, 5.13, 10.17], [-0.55, 4.15, 10.31], [0.55, 6.49, 11.53], [-1.93, 2.77, 11.68], [-4.29, 4.29, 12.5], [2.92, 5.27, 12.65], [1.79, 7.62, 13.87], [-0.41, 1.94, 14.02], [1.94, 5.11, 14.85], [-0.56, 4.14, 15.0], [0.56, 6.49, 16.22], [-1.94, 2.76, 16.37], [-4.29, 4.29, 17.2], [2.92, 5.27, 17.35], [1.79, 7.62, 18.57], [-0.41, 1.94, 18.72], [1.94, 5.11, 19.55], [-0.56, 4.14, 19.7], [0.56, 6.49, 20.92], [-1.94, 2.76, 21.07], [-4.29, 4.29, 21.9], [2.92, 5.27, 22.05], [1.79, 7.62, 23.27], [-0.41, 1.94, 23.42], [1.94, 5.11, 24.27], [-0.54, 4.14, 24.38], [0.64, 6.49, 25.63], [-1.83, 2.7, 25.87], [-4.18, 4.27, 26.52], [2.89, 5.04, 26.81], [-2.91, 2.93, 28.03], [-0.9, 2.62, 29.25], [0.73, 5.87, 29.16], [-1.99, 5.37, 29.27], [-1.06, 2.55, 40.98], [0.82, 1.61, 39.52], [-1.06, 2.55, 38.06], [0.82, 1.61, 36.59], [-1.06, 2.55, 35.11], [0.82, 1.62, 33.65], [-1.07, 2.56, 32.16], [0.87, 1.65, 30.77], [-2.0, 5.37, 40.98], [-0.12, 4.43, 39.52], [-2.0, 5.37, 38.06], [-0.12, 4.43, 36.59], [-2.0, 5.37, 35.12], [-0.12, 4.43, 33.67], [-2.02, 5.37, 32.19], [-0.15, 4.41, 30.85], [0.82, 6.31, 40.98], [2.7, 5.37, 39.52], [0.82, 6.31, 38.06], [2.7, 5.37, 36.59], [0.82, 6.31, 35.11], [2.7, 5.38, 33.65], [0.81, 6.31, 32.15], [2.72, 5.41, 30.73], [-0.12, 9.13, 40.98], [-2.94, 3.49, 39.52], [-0.12, 9.13, 38.06], [-2.94, 3.49, 36.59], [-0.12, 9.13, 35.11], [-2.95, 3.49, 33.64], [-0.11, 9.15, 32.14], [-2.97, 3.44, 30.68], [1.76, 3.49, 40.98], [-1.06, 7.25, 39.52], [1.76, 3.49, 38.06], [-1.06, 7.25, 36.59], [1.76, 3.49, 35.11], [-1.06, 7.26, 33.65], [1.77, 3.51, 32.17], [-1.06, 7.28, 30.73]], "largest_force_eV_per_A": 0.041}, "notes_on_the_results": {"warnings": ["Alone, the slab of RuSi has states deep in its gap, as a face that isn't fully reconstructed does. Its bare levels, the dipole and the work may therefore be far from a real surface's, and so may the line-up where the crystals hardly bond.", "The Fermi level has reached r²SCAN's own valence band, whose carriers hold it back, so the barriers are less sure. The edges are read just behind the relaxed atoms.", "The joined cell has rearranged, moving an atom of Ru in RuSi by 1.9 Å, and another search could end elsewhere."]}, "run_times": ["structure search with the learned potential PET-MAD and D3 (120 atoms): 207 s on 16 vCPUs (AMD EPYC).", "r²SCAN+rVV10 potentials and edges of a bulk crystal in our DFT code (8 atoms): 6 s on 16 vCPUs (AMD EPYC).", "HSE06 band edges of a bulk crystal in our DFT code (8 atoms): 9 s on 16 vCPUs (AMD EPYC).", "r²SCAN+rVV10 relaxation of a slab in our DFT code (120 atoms): 677 s on 60 vCPUs (AMD EPYC).", "r²SCAN+rVV10 single point of a slab in our DFT code (120 atoms): 416 s on 60 vCPUs (AMD EPYC).", "r²SCAN+rVV10 relaxation of a slab in our DFT code, 2 runs (40 to 80 atoms): 96 to 235 s each on 16 vCPUs (AMD EPYC, Intel Xeon).", "r²SCAN+rVV10 single point of a slab in our DFT code, 2 runs (40 to 80 atoms): 13 to 88 s each on 16 vCPUs (AMD EPYC)."]}